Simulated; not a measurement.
{"formula": "Ba2Pt2Cu", "space_group": "Immm", "property": "relaxed structure and formation energy", "method": {"name": "r²SCAN", "program": "our DFT code", "known_error": "On alloys and other crystals with few anions or none in our tests, it missed measured formation enthalpies by 0.05 eV per atom and volumes by 1.5% on average. Its competing phases and elements may have used any of our builds. Put on one zero, their energies agreed within 0.13 meV per atom in nine of ten, but about one magnetic run in fifty ended in another state."}, "notes": ["A learned potential took the relaxation's first steps, and DFT finished it. No distortion of lower symmetry was looked for, except any that an order of spins or orbitals brings, so the crystal may be unstable against one.", "The values with spin–orbit coupling rest on a further run, with no atom moved. All the others leave it out. In our tests on six compounds, our DFT code and VASP differed by 0.01 eV per atom on average in the coupling's effect on the formation energy.", "The hull is built from a list of measured and predicted phases of these elements, in the same method. Most of those were relaxed by a learned potential and then loosely by DFT, which in a few left the potential's cell as it was.", "In our tests the cohesive energies of 22 transition metals missed by 0.4 eV per atom on average, and a compound carries its elements' errors in proportion.", "The states at the Fermi level are averaged over about 0.1 eV.", "The formation energy is relative to bcc Ba, fcc Pt and fcc Cu.", "Our list of phases has no other structure of this formula, so none was compared."], "values": {"formation_energy_eV_per_atom": -0.646, "energy_above_hull_meV_per_atom": 68, "cohesive_energy_eV_per_atom": 4.51, "band_gap_eV": 0.0, "states_at_fermi_level_per_eV_per_atom": 0.33, "unenhanced_sommerfeld_coefficient_mJ_per_K2_per_mol_of_atoms": 0.77, "density_g_per_cm3": 9.63, "volume_Å3_per_atom": 25.11, "magnetic_order": "none", "formation_energy_with_spin_orbit_eV_per_atom": -0.613, "band_gap_with_spin_orbit_eV": 0.0, "states_at_fermi_level_with_spin_orbit_per_eV_per_atom": 0.36, "dimensions_of_bonding": 3, "is_polar": false, "nearest_neighbours_Å": {"Pt–Cu": 2.66, "Ba–Pt": 3.28}, "neighbours": {"Ba": "6 Pt (4 at 3.28 and 2 at 3.30 Å), 4 Cu (2 at 3.38 and 2 at 3.78 Å) and 5 Ba (1 at 3.65 and 4 at 3.83 Å)", "Pt": "2 Cu at 2.66 Å, 2 Pt at 2.72 and 2.97 Å and 6 Ba (4 at 3.28 and 2 at 3.30 Å)", "Cu": "4 Pt at 2.66 Å and 8 Ba (4 at 3.38 and 4 at 3.78 Å) [icosahedron]"}, "lowest_mixture_of_other_formulas": [{"formula": "BaPt", "space_group": "P6_3/mmc", "share_of_atoms": 0.8, "formation_energy_eV_per_atom": -0.893, "structure_is_from": "the Materials Project"}, {"formula": "Cu", "share_of_atoms": 0.2}], "energy_above_that_mixture_meV_per_atom": 68}, "structure": {"cell": {"a": 4.566, "b": 5.684, "c": 9.673}, "sites": [["Ba", "4i", 0, 0, 0.3112], ["Pt", "4g", 0, 0.239, 0], ["Cu", "2b", 0, 0.5, 0.5]], "relaxed_in": "r²SCAN", "before_relaxation": {"source": "a calculated one from the Alexandria database", "space_group": "Immm", "cell": {"a": 4.618, "b": 5.736, "c": 9.802}, "sites": [["Ba", "4i", 0, 0, 0.3113], ["Pt", "4g", 0, 0.24, 0], ["Cu", "2b", 0, 0.5, 0.5]]}}, "notes_on_the_results": {"notes": ["No lower state came from starting with parallel spins."]}, "run_times": {"relaxation_and_ground_state": ["The learned potential PET-MAD, first guess at the structure, which DFT may not use (5 atoms): 11 s on 4 vCPUs (AMD EPYC).", "Our DFT code, r²SCAN single point, 5 runs (5 atoms): from 10 s (240 k-points, spin-polarised, light settings) to 20 s (784 k-points) on 4 vCPUs, summing to 69 s.", "Our DFT code, r²SCAN relaxation (5 atoms, 300 k-points, 5 steps): 25 s on 4 vCPUs (Intel Xeon).", "Our DFT code, r²SCAN single point with band energies (5 atoms, 432 k-points, bands at 322 k-points): 18 s on 16 vCPUs (AMD EPYC).", "Our DFT code, r²SCAN single point with density of states (5 atoms, 135 k-points, 1,080-point k-mesh for the density of states): 25 s on 4 vCPUs (AMD EPYC).", "Our DFT code, r²SCAN+SOC single point with density of states (5 atoms, 135 k-points, 1,080-point k-mesh for the density of states): 13 s on 16 vCPUs (AMD EPYC).", "Together these used 17 vCPU-minutes."]}}